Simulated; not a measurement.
{"formula": "Ba2MgPuO6", "space_group": "Fm-3m", "property": "magnetic ground state among collinear orders", "method": {"name": "r²SCAN", "program": "dft", "known_error": "On compounds of Ce, Yb and the actinides in our tests, it told rightly whether a magnet has a net moment or is an antiferromagnet in 29 of 41, and gave moments to 30 of 43 that have no magnetic order."}, "notes": ["The moments are spins alone, and a site's is that within a sphere whose radius is about 0.4 of its atom's shortest bond.", "The values with spin–orbit coupling rest on a further run, with no atom moved and the spins started along c. All the others leave it out. A small change in an actinide's spin doesn't show that the coupling matters little.", "A partly filled 5f shell has several states in r²SCAN, and a calculation can end in one that is up to 0.1 eV per atom above the lowest, with another gap and another ranking of the magnetic orders.", "The moments on plutonium are the spins alone, without the orbital moment, which opposes the spin and is usually as large or larger. The real moments on plutonium, and their order, may be quite different, or they may vanish.", "r²SCAN puts the filled 5f levels of plutonium too high and the empty ones too low, so the real gap may be much wider than r²SCAN's, as it was by 1.5 to 2 eV in our tests of three dioxides."], "caution": "Some of these results are doubtful; see the notes after them.", "values": {"magnetic_order": "antiferromagnetic", "kind_of_order_is_decided_in_this_method": false, "net_moment_μB_per_formula_unit": 0.0, "site_moments_μB": {"Pu": [2.03, -2.03], "O": [0.06, -0.06]}, "with_spin_orbit": {"sizes_of_spin_moments_μB": {"Pu": 0.21}}, "without_it_on_the_same_k_points": {"sizes_of_spin_moments_μB": {"Pu": 2.03}}, "list_of_orders_from_another_structure_or_filling": [{"order": "the ground state's order (spins opposed in half of the Pu–Pu pairs at 5.90 Å)", "energy_meV_per_magnetic_atom": -288}, {"order": "spins opposed in 2/3 of the Pu–Pu pairs at 5.90 Å", "energy_meV_per_magnetic_atom": -54}, {"order": "parallel spins", "energy_meV_per_magnetic_atom": 0}, {"order": "no moments", "energy_meV_per_magnetic_atom": 17.5}]}, "structure": {"cell": {"a": 8.344}, "sites": [["Ba", "8c", 0.25, 0.25, 0.25], ["Mg", "4a", 0, 0, 0], ["Pu", "4b", 0.5, 0.5, 0.5], ["O", "24e", 0.2528, 0, 0]], "relaxed_in": "r²SCAN", "starting_structure": "a calculated one from the Alexandria database"}, "ground_state": {"method": "r²SCAN", "program": "dft", "energy_above_hull_meV_per_atom": 0}, "notes_on_the_results": {"notes": ["A run with spin–orbit coupling can settle in several states, so it was started both afresh and from the saved density of a run without the coupling. A further start, from very small moments on Pu, ended 13 meV per Pu atom below the lower of those, which had a gap of 0.63 eV. So that further start gives the values with the coupling. In the state that is given, Pu's spin density nearly cancels within the atom, so its moment may exist only without the coupling. These starts can't rule out a still lower state. Each run that read the density was on the DFT code, and its time includes a repeat of the run that saved it.", "By their coarse meshes of k-points, the list's energies can be several meV off.", "The magnetic order is undecided, since the lowest states are too close to rank with confidence. One of them has a net moment of 2.0 μB per formula unit, and the values are for another. Spins are opposed in half of the Pu–Pu pairs at 5.90 Å and in all at 8.34 Å. The spins form alternating (111) layers, 4.8 Å apart.", "This is the lowest state found from eight collinear starts. The list's distances and energies, per Pu, are from rougher runs with fewer k-points, on the structure to which parallel spins first relaxed. With the two compared states relaxed and with the full k-points, this state lies 0.8 meV per Pu below parallel spins. In the list, the states at −54 and 0 are metals.", "The starting structure's symmetry leaves electrons in a partly filled degenerate level, which this order's lower symmetry splits. Parallel spins weren't found with the same distortion, so the small difference between the two may hold more than a coupling of the spins.", "Spin–orbit coupling, which the search of orders leaves out, splits an f shell's levels by itself, so the real crystal may gain nothing by distorting.", "In its magnetic order, a distortion strains the crystal by up to 0.4%, which is averaged out in the structure that is given.", "The list is from before parallel spins gained 290 meV per Pu, so its differences hold much of that gain, and aren't couplings of the spins."]}}